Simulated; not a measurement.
{"formula": "ScFe2Ge2", "space_group": "Pbcm", "property": "relaxed structure and formation energy", "method": {"name": "r²SCAN", "program": "dft", "known_error": "On alloys and other crystals with few anions or none in our tests, it missed measured formation enthalpies by 0.05 eV per atom and volumes by 1.5% on average. Its competing phases and elements may have used any of our builds. Put on one zero, their energies agreed within 0.13 meV per atom in nine of ten, but about one magnetic run in fifty ended in another state."}, "notes": ["A learned potential took the relaxation's first steps, and DFT finished it. No distortion of lower symmetry was looked for, except any that an order of spins or orbitals brings, so the crystal may be unstable against one.", "The hull is built from a list of measured and predicted phases of these elements, in the same method. Most of those were relaxed by a learned potential and then loosely by DFT, which in a few left the potential's cell as it was.", "In our tests the cohesive energies of 22 transition metals missed by 0.4 eV per atom on average, and a compound carries its elements' errors in proportion.", "A label such as Fe1 counts that element's sites, in the structure's order.", "The formation energy is relative to hcp Sc (ferromagnetic in r²SCAN, unlike the real metal; the moments lower that metal by about 40 meV per Sc atom), ferromagnetic bcc Fe and diamond Ge.", "r²SCAN puts the magnetic metals Cr, Fe and Co too low in energy beside many of their compounds, so one that has been made can seem unstable, most of all where that element is among its competing phases. In our tests, the formation energies of CoSb, Co₂P, Zr₂Co, HfCo₂, FeGe, FeSi and Cr₃Si lay about 0.1 to 0.2 eV per atom above measured ones, but those of Pt's alloys with Cr or Fe (CrPt₃, FePt, FePt₃ and Fe₃Pt) lay about as far below.", "r²SCAN can choose the wrong magnetic order, or give one to a crystal that really has none."], "caution": "Some of these results are doubtful; see the notes after them.", "structure": {"cell": {"a": 7.666, "b": 7.253, "c": 5.211}, "sites": [["Sc", "4d", 0.2451, 0.0939, 0.25], ["Fe", "4c", 0.6158, 0.25, 0], ["Fe", "4d", 0.1135, 0.4867, 0.25], ["Ge", "4c", 0.9505, 0.25, 0], ["Ge", "4d", 0.4134, 0.442, 0.25]], "relaxed_in": "r²SCAN", "before_relaxation": {"source": "a guess, made by putting other elements into another crystal's structure, and relaxing or resizing it with learned potentials", "space_group": "Pbcm", "cell": {"a": 7.689, "b": 7.274, "c": 5.204}, "sites": [["Sc", "4d", 0.247, 0.0979, 0.25], ["Fe", "4c", 0.6244, 0.25, 0], ["Fe", "4d", 0.1172, 0.4905, 0.25], ["Ge", "4c", 0.9526, 0.25, 0], ["Ge", "4d", 0.4167, 0.4454, 0.25]]}}, "values": {"formation_energy_eV_per_atom": -0.367, "energy_above_hull_meV_per_atom": 42, "cohesive_energy_eV_per_atom": 4.59, "band_gap_eV": 0.12, "gap_is_direct": false, "least_direct_gap_eV": 0.25, "density_g_per_cm3": 6.92, "volume_Å3_per_atom": 14.49, "magnetic_order": "antiferromagnetic", "kind_of_order_is_decided_in_this_method": true, "net_moment_μB_per_formula_unit": 0.0, "dimensions_of_bonding": 3, "is_polar": false, "nearest_neighbours_Å": {"Fe–Ge": 2.32, "Sc–Ge": 2.84}, "neighbours": {"Sc": "8 Ge (4 at 2.84, 2 at 2.92 and 2 at 3.19 Å), 8 Fe at 2.85 to 3.32 Å and 2 Sc at 3.45 Å", "Fe1": "5 Ge (2 at 2.46, 1 at 2.57 and 2 at 2.60 Å), 2 Fe at 2.61 Å and 2 Sc at 3.01 Å", "Fe2": "5 Ge (1 at 2.32, 2 at 2.36 and 2 at 2.49 Å) and 4 Sc (2 at 2.85, 1 at 2.86 and 1 at 3.02 Å)", "Ge1": "5 Fe (2 at 2.36, 2 at 2.49 and 1 at 2.57 Å), 2 Ge at 2.61 Å and 4 Sc (2 at 2.84 and 2 at 3.19 Å)", "Ge2": "5 Fe (1 at 2.32, 2 at 2.46 and 2 at 2.60 Å) and 4 Sc (2 at 2.84 and 2 at 2.92 Å)"}, "lowest_mixture_of_other_formulas": [{"formula": "ScFe6Ge4", "space_group": "R-3m", "share_of_atoms": 0.733, "formation_energy_eV_per_atom": -0.232, "structure_is_from": "OQMD"}, {"formula": "ScGe", "space_group": "Cmcm", "share_of_atoms": 0.267, "formation_energy_eV_per_atom": -0.895, "structure_is_from": "the Materials Project"}], "energy_above_that_mixture_meV_per_atom": 42}, "notes_on_the_results": {"notes": ["Another structure of this formula, one built by analogy with a form of YFe₂Ge₂, in space group I4/mmm, lies 22 meV per atom below the crystal. That structure has a formation energy of −0.389 eV per atom and 15.5 Å³ per atom, and is listed with 5 atoms in its primitive cell. On its own mesh of k-points, that structure's gap is zero in r²SCAN.", "The relaxed crystal is itself among the listed phases, one built by analogy.", "The band gap is indirect, from a point near k = (0.5, 0.3, 0) to a point near k = (0.5, 0, 0.38). The least direct gap lies at the zone-boundary point k = (0.5, 0.5, 0). Here k is in the reciprocal axes of the conventional cell.", "Calculated moments can open a gap as narrow as this crystal's in one that is really a metal, as r²SCAN's do in TaSe₂, though a real gap may also be wider."]}, "run_times": {"relaxation_and_ground_state": ["The learned potential PET-OMat, first guess at the structure, which DFT may not use (20 atoms): 13 s on 4 vCPUs (AMD EPYC).", "r²SCAN single point, 4 runs (20 atoms): from 36 s (160 k-points, light settings) to 61 s (54 k-points, spin-polarised) on 4 vCPUs (Intel Xeon), summing to 3.3 min.", "r²SCAN single point, 48 runs (spin-polarised): from 10 s (20 atoms, 160 k-points, light settings) to 2.0 min (40 atoms, 80 k-points, light settings) on 16 vCPUs, summing to 31 min.", "r²SCAN relaxation, 6 runs (20 atoms, spin-polarised): from 27 s (72 k-points, 6 steps) to 97 s (144 k-points, 6 steps) on 16 vCPUs, summing to 5.6 min.", "r²SCAN single point, 3 runs (spin-polarised, light settings): from 4.5 min (20 atoms, 160 k-points) to 7.5 min (40 atoms, 80 k-points) on 16 vCPUs (AMD EPYC), summing to 17 min.", "r²SCAN single point, 6 runs (20 atoms, 160 k-points, spin-polarised, light settings): 5.0 to 10 min each on 32 vCPUs (Intel Xeon), summing to 46 min.", "r²SCAN single point, with its SCF unconverged, 3 runs (spin-polarised, light settings): from 3.3 min (40 atoms, 80 k-points) to 12 min (20 atoms, 160 k-points) on 16 vCPUs (AMD EPYC), summing to 23 min.", "r²SCAN single point with band energies, 2 runs (20 atoms, 175 k-points, spin-polarised): 62 s (bands at 43 k-points) and 3.7 min (bands at 111 k-points) on 16 vCPUs.", "Together these used 47 vCPU-hours."]}}